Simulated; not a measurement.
{"formula": "V2CrCo", "space_group": "P4/mmm", "property": "relaxed structure and formation energy", "method": {"name": "r²SCAN", "program": "dft", "known_error": "On magnetic metals in our tests, it missed measured formation enthalpies by 0.08 eV per atom and volumes by 2% on average. Its competing phases and elements may have used any of our builds. Put on one zero, their energies agreed within 0.13 meV per atom in nine of ten, but about one magnetic run in fifty ended in another state."}, "notes": ["A learned potential took the relaxation's first steps, and DFT finished it. No distortion of lower symmetry was looked for, except any that an order of spins or orbitals brings, so the crystal may be unstable against one.", "The hull is built from a list of measured and predicted phases of these elements, in the same method. Most of those were relaxed by a learned potential and then loosely by DFT, which in a few left the potential's cell as it was.", "In our tests the cohesive energies of 22 transition metals missed by 0.4 eV per atom on average, and a compound carries its elements' errors in proportion.", "The states at the Fermi level are averaged over about 0.1 eV.", "The formation energy is relative to bcc V, antiferromagnetic bcc Cr and ferromagnetic fcc Co (lower in r²SCAN than its usual form).", "r²SCAN puts the magnetic metals Cr, Fe and Co too low in energy beside many of their compounds, so one that has been made can seem unstable, most of all where that element is among its competing phases. In our tests, the formation energies of CoSb, Co₂P, Zr₂Co, HfCo₂, FeGe, FeSi and Cr₃Si lay about 0.1 to 0.2 eV per atom above measured ones, but those of Pt's alloys with Cr or Fe (CrPt₃, FePt, FePt₃ and Fe₃Pt) lay about as far below.", "r²SCAN can give a metal moments that are too large, or that the real one lacks, and can choose the wrong order."], "values": {"formation_energy_eV_per_atom": -0.071, "energy_above_hull_meV_per_atom": 48, "cohesive_energy_eV_per_atom": 4.46, "band_gap_eV": 0.0, "states_at_fermi_level_per_eV_per_atom": 0.84, "unenhanced_sommerfeld_coefficient_mJ_per_K2_per_mol_of_atoms": 1.97, "density_g_per_cm3": 7.3, "volume_Å3_per_atom": 12.1, "magnetic_order": "ferrimagnetic", "kind_of_order_is_decided_in_this_method": true, "net_moment_μB_per_formula_unit": 1.09, "dimensions_of_bonding": 3, "is_polar": false, "nearest_neighbours_Å": {"V–Cr": 2.5, "V–Co": 2.51}, "neighbours": {"V": "4 Cr at 2.50 Å, 4 Co at 2.51 Å and 6 V (1 at 2.83, 1 at 2.89 and 4 at 2.91 Å)", "Cr": "8 V at 2.50 Å, 2 Co at 2.86 Å and 4 Cr at 2.91 Å", "Co": "8 V at 2.51 Å, 2 Cr at 2.86 Å and 4 Co at 2.91 Å"}, "lowest_mixture_of_other_formulas": [{"formula": "V3Co", "space_group": "Pm-3n", "share_of_atoms": 0.5, "formation_energy_eV_per_atom": -0.16, "structure_is_from": "the Materials Project"}, {"formula": "VCo", "space_group": "Pm-3m", "share_of_atoms": 0.25, "formation_energy_eV_per_atom": -0.155, "structure_is_from": "the Materials Project"}, {"formula": "Cr", "share_of_atoms": 0.25}], "energy_above_that_mixture_meV_per_atom": 48}, "structure": {"cell": {"a": 2.908, "c": 5.72}, "sites": [["V", "2g", 0, 0, 0.247], ["Cr", "1c", 0.5, 0.5, 0], ["Co", "1d", 0.5, 0.5, 0.5]], "relaxed_in": "r²SCAN", "before_relaxation": {"source": "a calculated one from the Alexandria database", "space_group": "P4/mmm", "cell": {"a": 2.912, "c": 5.743}, "sites": [["V", "2g", 0, 0, 0.2443], ["Cr", "1c", 0.5, 0.5, 0], ["Co", "1d", 0.5, 0.5, 0.5]]}}, "notes_on_the_results": {"notes": ["Another structure of this formula, one built by analogy with a form of V₂CrFe, in space group Fm-3m, lies 26 meV per atom above the crystal."]}, "run_times": {"relaxation_and_ground_state": ["The learned potential PET-OMat, first guess at the structure, which DFT may not use (4 atoms): 11 s on 4 vCPUs (AMD EPYC).", "r²SCAN single point, 2 runs (4 atoms, spin-polarised): 12 s (512 k-points, light settings) and 15 s (192 k-points) on 4 vCPUs.", "r²SCAN relaxation, 2 runs (4 atoms, spin-polarised): 16 s (810 k-points, 7 steps) and 19 s (648 k-points, 8 steps) on 4 vCPUs (AMD EPYC).", "r²SCAN relaxation, 2 runs (4 atoms, 4,096 k-points, spin-polarised): 12 s (4 steps) and 20 s (6 steps) on 16 vCPUs (AMD EPYC).", "r²SCAN single point, 23 runs (light settings): from 3 s (4 atoms, 648 k-points) to 15 s (8 atoms, 400 k-points, spin-polarised) on 4 vCPUs, summing to 3.3 min.", "r²SCAN single point, 2 runs (8 atoms, 400 k-points, spin-polarised, light settings): 10 s each on 16 vCPUs (Intel Xeon).", "r²SCAN single point with band energies (4 atoms, 4,096 k-points, bands at 369 k-points, spin-polarised): 12 s on 16 vCPUs (AMD EPYC).", "Together these used 35 vCPU-minutes."]}}